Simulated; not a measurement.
{"material": "amorphous SiO₂/largely crystalline HfO₂ with an oxide layer of 75% La and 25% Hg", "family": "dipole layers between amorphous silica and largely crystalline hafnia", "design": {"dopant": "La", "codopant": "Hg", "share": 25}, "added_cations_1e14_per_cm2": {"Hg": 1.81, "La": 5.44}, "method": "Learned potentials made this structure. NEP89 quenched the two films, and PET-MAD relaxed them, and then, with every mass set to 25 u, melted the middle of the stack at 5000 K, held it at 3200 K for 4.5 ps, cooled it to 1400 K in 9 ps and then to 100 K, and relaxed it. r²SCAN at 500 eV (PAW, Γ point, dipole correction) then relaxed it for up to 12 steps, towards 0.12 eV/Å. Atoms tagged 0 stayed where the potentials put them, and those tagged 2 moved as one body. The undoped stacks' and crystalline oxides' values were calculated beforehand in the DFT code, with the same PAW files. A threshold shift is the vacuum step of a blank, which is the same stack with a layer of HfO₂, less this stack's.", "check_against_measurements": "This method missed its check: for six elements, differences between mean shifts were 0.32 V off, where 0.25 was allowed and predicting no change gives 0.44. That supports a large change's direction, and not its size. The other quantities are unchecked. No measured shift was compared for Hg.", "limits": "There is no silicon channel, gate metal or fixed charge, and the layer was put at the interface by hand. The potentials have no explicit long-range electrostatics. PET-MAD's energies favour large dipoles more than r²SCAN's do, so it probably exaggerates differences between layers. The slab's free faces can set its gap. The melt's height is fixed by an assumed volume for each oxide, which the added thickness mostly repeats.", "note": "This is one small glass. Its step scatters from glass to glass by 0.6 to 1.2 V, depending on the layer, so only the mean of many is a prediction. A state's shares are as the DFT code divides it among the atoms, and another division would give other shares.", "zero_of_the_shifts": "The blank only adds HfO₂ to HfO₂, which should shift nothing, yet its vacuum step lies 0.26 ± 0.05 V from that of the stack with no layer, for an unknown cause. So the zero of these shifts is unsure by about that much, and those from the blank were mostly more negative than the measured ones.", "threshold_shift_of_all_cells_V": {"mean": -0.756, "standard_error": 0.068, "cells": 102, "mean_from_the_stack_with_no_layer": -0.483}, "r2SCAN": {"vacuum_step_hafnia_less_silica_eV": -0.952, "slab_gap_eV": 3.022, "highest_filled_state_shares": {"Si": 0.01, "O": 0.21, "Hf": 0.0, "La": 0.01, "Hg": 0.77}, "lowest_empty_state_shares": {"Si": 0.04, "O": 0.63, "Hf": 0.04, "La": 0.02, "Hg": 0.27}, "threshold_shift_V": -0.575, "largest_force_left_eV_per_angstrom": 1.911, "dopants": {"Hg": {"effective_coordination_number": 6.8, "oxygen_bond_angstrom": 2.854, "share_of_its_oxygens_on_Si": 1.0, "share_of_its_oxygens_on_Hf": 0.0}, "La": {"effective_coordination_number": 5.78, "oxygen_bond_angstrom": 2.43, "share_of_its_oxygens_on_Si": 0.28, "share_of_its_oxygens_on_Hf": 0.68}}, "Si_O_Si_bridges": 44, "oxygens_on_one_Si": 8, "O_O_bonds": 1}, "structure_from_the_learned_potentials": {"cell_angstrom": [10.5, 10.5, 30.0], "elements": "Si Si O O Si O Si O Si Si O O O O O O Si O O Si O O Si O O O O O Si O O O O Si O O Si Si O O Si O Si Si O O Si Si O O O O O O Si O O O O O O O Si O O Si O Si Si O O Si O O O Hf Hf O Hf Hf O Hf Hf O O O O O O Hf O O O O O O O O O Hf Hf O O O Hf Hf O O O Hf O O O O Hf O Hf O O Hf Hf O Hf Hf Hf Hf O O O O O Hf O Hf O O O O O Hf O O O Hf O O La O La Hg O La O O La O O O La La Hg O O", "tags": "1010111100011110001000011011000000011001111000111010100111000110000100011122122211121221221112212221211211121222212111221211212111222211212111221111111111111111111", "positions_angstrom": [[10.204, 1.785, 12.615], [3.743, 7.962, 6.439], [9.541, 8.285, 13.55], [6.683, 7.696, 8.334], [7.979, 8.216, 13.993], [1.22, 7.751, 9.784], [5.9, 9.722, 12.443], [2.723, 5.629, 9.498], [7.82, 4.75, 7.492], [2.595, 2.684, 7.768], [5.491, 1.182, 6.605], [5.396, 9.142, 16.773], [5.666, 2.903, 12.627], [6.055, 10.072, 10.846], [10.359, 0.238, 13.213], [7.615, 5.301, 9.01], [2.109, 6.927, 8.748], [10.08, 1.79, 8.605], [6.282, 6.588, 10.8], [6.416, 6.373, 9.218], [4.412, 10.348, 8.567], [3.906, 3.559, 8.087], [4.159, 0.345, 7.031], [7.315, 9.583, 13.283], [5.182, 8.264, 12.437], [9.396, 4.462, 7.328], [2.552, 4.698, 14.04], [4.294, 1.435, 10.732], [6.806, 7.455, 6.722], [1.114, 6.364, 7.616], [6.284, 1.548, 9.102], [2.072, 2.208, 9.204], [2.573, 7.153, 5.587], [4.028, 4.717, 9.208], [5.128, 5.672, 8.555], [0.839, 10.237, 9.35], [0.03, 8.836, 9.61], [6.64, 1.864, 7.536], [7.368, 5.939, 6.466], [2.722, 2.29, 14.983], [3.739, 5.858, 14.127], [4.838, 5.738, 12.914], [10.425, 9.214, 12.544], [9.496, 8.738, 6.794], [3.752, 9.564, 6.139], [1.523, 3.654, 7.095], [4.444, 2.805, 11.617], [0.749, 1.344, 9.623], [4.514, 4.057, 10.574], [0.493, 5.216, 5.399], [7.244, 6.939, 13.261], [6.892, 3.44, 7.259], [8.703, 2.233, 12.745], [9.544, 8.254, 8.355], [1.056, 6.641, 6.024], [7.835, 8.122, 15.591], [1.456, 8.817, 12.417], [4.472, 5.587, 15.565], [3.296, 7.754, 8.003], [2.926, 1.389, 6.878], [8.011, 1.134, 7.139], [9.752, 9.033, 11.027], [2.253, 3.118, 13.696], [10.473, 7.84, 5.842], [5.292, 7.533, 6.106], [9.605, 1.288, 7.111], [10.063, 10.273, 6.729], [5.248, 0.543, 9.814], [0.107, 3.94, 6.391], [7.954, 8.522, 6.252], [10.096, 2.412, 6.002], [5.898, 6.812, 12.352], [1.861, 5.612, 17.176], [8.264, 7.264, 18.558], [1.882, 4.02, 22.784], [8.602, 0.519, 24.166], [4.525, 0.476, 16.815], [4.601, 7.524, 22.591], [3.355, 0.521, 24.176], [6.016, 2.27, 23.065], [8.424, 5.789, 20.748], [1.605, 9.103, 19.187], [1.658, 2.326, 19.142], [9.853, 4.023, 22.58], [0.532, 2.316, 20.949], [9.852, 0.522, 22.584], [4.651, 2.274, 24.542], [5.695, 9.245, 20.998], [4.601, 0.524, 22.588], [0.769, 5.771, 23.066], [0.499, 5.725, 20.978], [8.558, 9.354, 20.296], [8.388, 4.346, 18.624], [9.85, 7.522, 22.581], [1.882, 7.523, 22.786], [5.724, 7.349, 18.784], [9.9, 2.273, 24.54], [7.46, 9.272, 24.59], [7.459, 5.767, 24.595], [7.257, 8.726, 17.45], [6.016, 9.271, 23.068], [3.35, 5.768, 20.656], [5.645, 4.2, 18.779], [2.209, 2.271, 24.601], [9.471, 7.56, 20.419], [9.657, 0.467, 20.497], [3.276, 2.057, 20.417], [2.21, 9.272, 24.6], [0.515, 9.229, 20.979], [3.354, 7.521, 24.177], [7.131, 0.521, 22.774], [4.601, 4.028, 22.59], [1.881, 0.521, 22.787], [3.313, 9.549, 20.18], [0.768, 2.27, 23.069], [5.766, 2.323, 20.976], [6.981, 5.759, 19.267], [5.803, 5.783, 20.943], [9.9, 9.267, 24.54], [8.605, 7.517, 24.167], [9.535, 4.019, 20.46], [7.458, 2.268, 24.589], [4.702, 0.544, 20.467], [4.492, 7.601, 20.367], [0.768, 9.27, 23.069], [1.813, 5.777, 19.284], [7.132, 4.021, 22.775], [2.95, 3.985, 18.946], [8.381, 3.004, 16.05], [2.933, 1.298, 17.738], [7.128, 7.519, 22.782], [3.354, 4.021, 24.177], [9.9, 5.768, 24.537], [8.604, 4.018, 24.165], [0.432, 7.417, 19.075], [2.982, 7.491, 18.905], [4.651, 5.772, 24.552], [5.474, 0.67, 18.649], [2.208, 5.772, 24.597], [4.441, 3.935, 20.415], [0.428, 4.112, 19.055], [0.57, 0.491, 19.001], [4.653, 9.273, 24.546], [6.014, 5.768, 23.073], [1.561, 9.151, 17.225], [5.017, 0.232, 13.314], [3.479, 3.825, 16.66], [3.197, 10.115, 15.542], [7.278, 2.209, 18.044], [9.882, 5.136, 11.152], [0.346, 1.704, 11.122], [1.155, 0.626, 16.12], [8.614, 2.139, 20.116], [5.522, 2.037, 16.185], [6.98, 2.066, 14.207], [8.051, 10.468, 17.494], [0.654, 2.778, 13.531], [3.079, 7.299, 14.256], [10.01, 4.418, 16.805], [3.353, 7.741, 16.495], [3.071, 9.703, 13.295], [2.976, 2.807, 12.312], [0.91, 2.688, 17.104]]}, "structure_after_r2SCAN": {"cell_angstrom": [10.5, 10.5, 30.0], "elements": "Si Si O O Si O Si O Si Si O O O O O O Si O O Si O O Si O O O O O Si O O O O Si O O Si Si O O Si O Si Si O O Si Si O O O O O O Si O O O O O O O Si O O Si O Si Si O O Si O O O Hf Hf O Hf Hf O Hf Hf O O O O O O Hf O O O O O O O O O Hf Hf O O O Hf Hf O O O Hf O O O O Hf O Hf O O Hf Hf O Hf Hf Hf Hf O O O O O Hf O Hf O O O O O Hf O O O Hf O O La O La Hg O La O O La O O O La La Hg O O", "tags": "1010111100011110001000011011000000011001111000111010100111000110000100011122122211121221221112212221211211121222212111221211212111222211212111221111111111111111111", "positions_angstrom": [[10.017, 1.826, 12.498], [3.743, 7.962, 6.439], [9.224, 8.314, 13.617], [6.683, 7.696, 8.334], [7.659, 8.318, 14.033], [1.231, 7.768, 9.794], [5.622, 9.718, 12.417], [2.733, 5.638, 9.503], [7.82, 4.75, 7.492], [2.595, 2.684, 7.768], [5.491, 1.182, 6.605], [5.07, 9.492, 16.182], [5.532, 2.732, 12.616], [5.925, 10.118, 10.89], [9.942, 0.277, 13.08], [7.615, 5.301, 9.01], [2.109, 6.927, 8.748], [10.08, 1.79, 8.605], [6.298, 6.616, 10.802], [6.416, 6.373, 9.218], [4.412, 10.348, 8.567], [3.906, 3.559, 8.087], [4.159, 0.345, 7.031], [7.014, 9.66, 13.279], [4.992, 8.228, 12.341], [9.396, 4.462, 7.328], [2.512, 4.514, 13.967], [4.19, 1.436, 10.631], [6.806, 7.455, 6.722], [1.114, 6.364, 7.616], [6.284, 1.548, 9.102], [2.072, 2.208, 9.204], [2.573, 7.153, 5.587], [4.028, 4.717, 9.208], [5.128, 5.672, 8.555], [0.802, 10.224, 9.43], [-0.004, 8.809, 9.628], [6.64, 1.864, 7.536], [7.368, 5.939, 6.466], [2.586, 2.025, 14.939], [3.599, 5.752, 13.906], [4.72, 5.65, 12.715], [10.078, 9.202, 12.556], [9.496, 8.738, 6.794], [3.752, 9.564, 6.139], [1.523, 3.654, 7.095], [4.349, 2.765, 11.549], [0.748, 1.342, 9.608], [4.495, 4.051, 10.572], [0.493, 5.216, 5.399], [6.987, 6.976, 13.353], [6.892, 3.44, 7.259], [8.596, 2.405, 12.73], [9.544, 8.254, 8.355], [1.056, 6.641, 6.024], [7.481, 8.436, 15.6], [1.089, 8.71, 12.675], [4.377, 5.614, 15.339], [3.296, 7.754, 8.003], [2.926, 1.389, 6.878], [8.011, 1.134, 7.139], [9.612, 8.947, 10.991], [2.186, 2.928, 13.65], [10.473, 7.84, 5.842], [5.292, 7.533, 6.106], [9.605, 1.288, 7.111], [10.063, 10.273, 6.729], [5.216, 0.566, 9.785], [0.107, 3.94, 6.391], [7.954, 8.522, 6.252], [10.096, 2.412, 6.002], [5.767, 6.804, 12.292], [1.741, 5.904, 16.81], [7.878, 7.564, 18.181], [1.516, 4.322, 22.296], [8.235, 0.821, 23.678], [4.021, 0.668, 16.452], [4.234, 7.827, 22.102], [2.988, 0.823, 23.687], [5.649, 2.573, 22.577], [8.036, 6.039, 20.255], [1.352, 9.547, 18.768], [1.301, 2.583, 18.851], [9.486, 4.325, 22.092], [0.127, 2.577, 20.46], [9.485, 0.824, 22.096], [4.284, 2.576, 24.054], [5.312, 9.558, 20.475], [4.234, 0.827, 22.1], [0.402, 6.073, 22.578], [0.101, 6.1, 20.451], [8.077, 9.532, 20.016], [7.982, 4.597, 18.117], [9.483, 7.824, 22.093], [1.515, 7.825, 22.298], [5.304, 7.65, 18.244], [9.533, 2.576, 24.052], [7.093, 9.574, 24.102], [7.092, 6.069, 24.107], [6.75, 9.148, 17.403], [5.649, 9.573, 22.58], [2.963, 6.104, 20.206], [5.202, 4.473, 18.312], [1.842, 2.573, 24.113], [9.131, 7.824, 19.956], [9.16, 0.643, 20.007], [2.885, 2.391, 20.115], [1.843, 9.574, 24.112], [0.175, 9.599, 20.439], [2.987, 7.823, 23.689], [6.764, 0.823, 22.286], [4.234, 4.331, 22.102], [1.514, 0.823, 22.299], [2.88, 9.816, 19.95], [0.402, 2.573, 22.581], [5.395, 2.599, 20.422], [6.633, 6.048, 18.773], [5.424, 6.091, 20.433], [9.534, 9.569, 24.052], [8.238, 7.82, 23.679], [9.136, 4.3, 20.005], [7.091, 2.571, 24.101], [4.253, 0.845, 20.023], [4.121, 7.902, 19.964], [0.401, 9.572, 22.581], [1.454, 6.12, 18.859], [6.765, 4.323, 22.287], [2.538, 4.246, 18.648], [8.489, 2.789, 15.782], [2.422, 1.093, 17.703], [6.761, 7.821, 22.294], [2.987, 4.323, 23.688], [9.533, 6.07, 24.049], [8.237, 4.32, 23.677], [0.13, 7.875, 18.547], [2.636, 7.873, 18.5], [4.284, 6.074, 24.064], [5.116, 0.754, 18.197], [1.841, 6.074, 24.108], [4.068, 4.268, 20.028], [0.036, 4.406, 18.592], [0.082, 0.772, 18.437], [4.286, 9.576, 24.058], [5.647, 6.071, 22.585], [1.202, 9.244, 16.624], [4.634, 0.132, 13.312], [3.338, 3.956, 16.517], [2.178, 9.879, 15.632], [6.887, 2.376, 17.787], [9.856, 5.444, 11.898], [0.225, 1.715, 11.078], [0.338, 1.03, 16.004], [8.203, 2.447, 19.802], [5.253, 2.175, 15.965], [6.9, 1.931, 14.189], [7.881, 10.75, 17.48], [0.595, 2.574, 13.492], [2.924, 7.161, 13.951], [9.753, 4.584, 16.364], [3.266, 7.652, 16.239], [2.783, 9.832, 12.988], [2.893, 2.699, 12.265], [0.868, 3.04, 16.726]]}, "run_times": ["melt and quench of 2 cells with the learned potential PET-MAD, 64 runs (163 atoms): 2,840 to 6,545 s each on 4 vCPUs (AMD EPYC, Intel Xeon).", "r²SCAN relaxation, 112 runs (163 atoms): 130 to 1,193 s each on 16 vCPUs (AMD EPYC, Intel Xeon).", "HSE06 single point, 4 runs (163 atoms): 837 to 1,008 s each on 16 vCPUs (Intel Xeon)."]}